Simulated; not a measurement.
{"material": "amorphous Si₆₂C₃₈ at 2.280 g/cm³", "nominal_atomic_percent": {"C": 38.0, "Si": 62.0}, "how_its_cells_were_made": "Learned potentials (NEPs) cooled 6 melts of about 100 atoms (starting temperature 3100 to 3700 K) at 7 to 510 K/ps, at the stated density. Of several coolings of each, the amorphous one of lowest energy was annealed by the learned potential PET-MAD. The amorphous ones were 6 from the NEP fitted to PBEsol. VASP, in r²SCAN+rVV10 without spin, then relaxed each glass's atoms at 0 K. Springs hindered gas molecules from forming while it was hot. The density is an input. So fast a quench leaves far more dangling bonds than a real film has, and the composition may really crystallise or unmix.", "cell": "Number 4 of 5. One cell's values scatter about the glass's.", "atoms_in_the_cell": {"C": 38, "Si": 62}, "structure": {"method": "A learned potential's quench, last relaxed in r²SCAN+rVV10 by our DFT code.", "cubic_cell_side_angstrom": 11.698, "positions_angstrom": {"C": [[1.08, 6.3, 9.13], [5.46, 0.73, 4.42], [6.36, 10.85, 8.98], [7.28, 11.66, 11.43], [5.07, 1.81, 10.19], [7.86, 2.3, 5.62], [1.37, 11.52, 10.76], [4.97, 1.32, 1.61], [2.37, 0.6, 5.61], [0.8, 4.3, 11.4], [4.73, 10.59, 6.18], [2.61, 8.7, 10.32], [9.51, 4.29, 11.45], [3.36, 11.3, 8.57], [3.53, 4.56, 10.23], [6.68, 4.5, 10.01], [11.38, 9.17, 9.7], [10.8, 7.14, 11.53], [2.13, 3.69, 2.57], [7.78, 11.14, 6.38], [5.13, 7.02, 10.97], [0.93, 9.24, 1.06], [2.12, 2.37, 8.97], [2.72, 2.04, 0.26], [8.03, 2.21, 9.42], [4.82, 4.22, 0.79], [4.34, 10.79, 11.41], [2.26, 6.44, 0.58], [4.58, 8.44, 8.08], [0.36, 11.66, 7.85], [4.78, 1.89, 7.17], [7.68, 6.85, 0.26], [10.34, 11.16, 0.33], [9.32, 11.22, 9.09], [10.97, 1.9, 10.18], [7.73, 0.8, 2.86], [7.54, 2.85, 0.9], [6.19, 3.66, 3.5]], "Si": [[0.84, 3.2, 3.71], [10.23, 3.97, 3.5], [2.46, 8.32, 0.55], [11.0, 3.78, 10.46], [4.26, 0.76, 5.86], [3.68, 2.93, 1.62], [0.83, 1.06, 9.44], [0.16, 10.25, 11.31], [7.48, 3.78, 8.45], [9.63, 1.43, 8.98], [4.04, 7.66, 9.61], [0.98, 10.75, 2.27], [1.14, 8.11, 9.41], [5.11, 3.67, 10.58], [10.78, 1.32, 0.31], [2.99, 5.73, 8.9], [6.7, 0.91, 9.82], [6.13, 4.48, 5.12], [4.51, 0.04, 2.91], [6.91, 1.11, 1.24], [10.93, 10.55, 8.67], [7.83, 10.65, 3.31], [9.42, 3.07, 1.28], [8.95, 0.73, 5.71], [6.26, 8.14, 0.31], [2.23, 3.32, 10.64], [3.93, 5.69, 11.67], [9.8, 8.26, 10.34], [6.79, 1.97, 4.04], [8.63, 4.08, 5.4], [6.3, 10.98, 5.33], [6.33, 3.94, 1.79], [6.8, 6.31, 10.39], [7.91, 10.37, 8.05], [9.38, 6.05, 0.5], [8.92, 10.71, 10.94], [1.25, 4.96, 1.46], [3.72, 7.58, 6.76], [3.46, 5.2, 6.63], [1.17, 2.05, 5.71], [11.52, 4.95, 8.42], [10.84, 5.95, 2.38], [9.55, 0.75, 3.36], [3.88, 1.48, 8.7], [8.25, 7.46, 8.67], [6.1, 10.29, 10.83], [1.35, 0.86, 0.68], [4.85, 10.27, 7.98], [0.76, 6.14, 11.04], [4.26, 0.96, 11.65], [2.49, 11.14, 4.03], [11.1, 8.18, 1.49], [4.43, 9.68, 1.3], [10.91, 1.22, 6.89], [2.07, 11.13, 7.15], [7.95, 3.46, 10.89], [3.23, 9.58, 5.65], [2.91, 10.56, 10.23], [9.21, 5.26, 7.54], [6.26, 2.84, 6.73], [10.29, 10.52, 2.15], [1.64, 3.57, 7.46]]}}, "density": {"method": "It's an input.", "g_per_cm3": 2.28}, "pressure": {"method": "The static pressure at that density, in r²SCAN+rVV10 by our DFT code.", "known_error": "It was within 1.5 GPa of VASP's in 19 films. It depends on the quench, and isn't a prediction of a deposited film's stress.", "gpa": -3.7}, "thermal_conductivity": {"method": "Calculated by the harmonic theory of Allen and Feldman, in r²SCAN+rVV10 without spin, by our plane-wave PAW DFT code. That relaxed the cell's atoms again at its volume, to 0.003 eV/Å, and found its force constants by perturbation theory, at 500 eV and the k-point (¼, ¼, ¼). They were interpolated to 4×4×4 wavevectors. The long-ranged forces of the Born charges are left out in this cell, where the filled and empty levels at that k-point, which may be a defect's, lie within 0.5 eV, and the levels there are smeared by 0.05 eV. A mode's diffusivity sums its couplings to the others by the heat flux, and we gave that sum's delta function a Gaussian's standard deviation of 1.4 meV, which is four spacings of the lower half of the modes. The modes have Bose–Einstein statistics, and the structure is frozen at every temperature. Anharmonicity, the long free paths of sound waves, any electrons' heat and a film's interfaces are left out.", "known_error": "It failed its check, and can read far too low. For 17 films of silicon nitride, silicon and carbon at room temperature, it gave a median 0.7 of the measured value, and 0.4 to 1.0 for eight in ten. It told them apart no better than one constant does. Hydrogenated silicon came out at a third of the measured value, and a bulk diamond-like carbon at under a tenth. Three carbon films read 0.8 to 1.5 at room temperature, and 0.4 to 0.9 at 100 K.", "cautions": ["Some of these results are doubtful; see the notes after them."], "at_300_k_w_per_m_k": 0.806, "along_x_y_and_z_at_300_k_w_per_m_k": [0.942, 0.809, 0.666], "by_temperature_w_per_m_k": {"100 K": 0.371, "150 K": 0.555, "200 K": 0.676, "250 K": 0.754, "300 K": 0.806, "400 K": 0.867, "500 K": 0.9, "600 K": 0.919}, "notes_on_the_results": {"cautions": ["In this cell, halving or doubling the Gaussian changes the value at 100 K by 11%."]}}, "notes_on_the_results": {"remarks": ["At this density 1 of the 6 melts ended with a large hole, or with no network that runs through the cell in all three directions, and is left out.", "The cells that count have small voids, as 5% of their volume lies over 2.5 Å from any atom."]}, "run_times": ["r²SCAN+rVV10 relaxation, perturbation theory and Allen–Feldman sums in our DFT code (100 atoms): 611 s on 16 vCPUs (AMD EPYC)."]}